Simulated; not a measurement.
{"title": "Selective deposition: H₂ [hydrogen] on what RuCp₂ [bis(cyclopentadienyl)ruthenium] leaves on Si(100)-(2×1), with one H on each dimer atom", "notation": "A star marks what is bound to the surface. Cp is cyclopentadienyl. Where an atom is called the face's, it may be the fragment's.", "series": [{"series": "Selective deposition: H₂ [hydrogen] on what RuCp₂ [bis(cyclopentadienyl)ruthenium] leaves on each surface", "what_changes": "the surface"}, {"series": "Selective deposition: H₂ [hydrogen] on what each precursor leaves on Si(100)-(2×1), with one H on each dimer atom", "what_changes": "the precursor"}, {"series": "Selective deposition: each co-reactant on what RuCp₂ [bis(cyclopentadienyl)ruthenium] leaves on Si(100)-(2×1), with one H on each dimer atom", "what_changes": "the co-reactant"}], "method": {"slab": "The slab was cut from the bulk crystal, with 7 atomic layers and an H-capped back. The lowest 2 layers and their H are held. It carries the product of the fastest first reaction that was found, Si–H* + RuCp₂ → Si–Ru(C₅H₅)* + CpH. For this record DFT relaxed all but the 32 held atoms of the slab's 90 (RuSi₅₆C₅H₂₈), in a periodic cell of 10.87 by 10.87 Å at 90° (1.18 nm²) that is 27.5 Å high.", "dft": "Plane-wave PAW DFT, with a cutoff of 510 eV (around which the plane waves fade out), a 2×2 mesh of k-points shifted from Γ by 0.5 and 0.5 of a step, Gaussian smearing of 0.01 eV and a dipole correction. Each gas is one molecule in a box, at the same cutoff. Structures were converged on r²SCAN+rVV10's own forces, to 0.03 eV/Å unless a doubt says otherwise, by our optimiser, in which a learned potential only chooses the next point. Each energy is then a single point with a search for lower electronic states, magnetic ones included. The values in HSE06-D3(BJ), optB88-vdW and rev-vdW-DF2 are such single points on r²SCAN+rVV10's structures, and not those methods' own minima or saddles. ωB97M-V was run only where r²SCAN+rVV10 gives the slab a gap of over 1.2 eV in all the states concerned.", "search_for_poses": "The bound state is the lowest unreacted one that the searches for reactions met, so only places near the reacting sites were tried.", "search_for_reactions": "The sorts of reaction were chosen by rule, from the molecule's groups and the face's sites. Each was searched with the potential PET-MAD (PET-MAD-S 1.6, learned from r²SCAN without spin), with D3(BJ) added, from many docked starts at a few sites of each kind, by climbing from half-made bonds and by driving them. A second search with a learned potential proposed further paths. DFT followed the likeliest paths of the likeliest sorts, going by their tops and by how firmly their products are held. A product is its own path's, and a lower one may lie at another site. A saddle has a negative curvature in DFT, and was followed down on both sides. No barrier was searched for between the gas, the bound state and a path's own start. A lower path, or another reaction altogether, may exist.", "warnings": "The optimiser's points go through the program's interface for dynamics, which can warn of a trajectory's energy whenever the search jumps to an unrelated structure. A real change of electronic state at a given structure shows against its single point, and is then listed as a doubt.", "states": "All of these are r²SCAN+rVV10's, unless a key names another method. An atom's number is its place in the cell, and a bonded neighbour is any atom within about 1.3 times the sum of the covalent radii, which at a saddle can be a mere contact. Energies count from the surface before the step, with any arriving gas far away. An imaginary wavenumber is from DFT's curvature along a direction that the optimiser's model gave, so its size is a lower limit. Bader's charges are left out where their basins were doubtful, and on a slab with covalent bonds between like atoms, where their signs can mislead. Löwdin's are on another scale, and are too positive by the electrons that their orbitals miss, as their mean shows. A slab's gap and edges are those of the whole thin slab at its k-points, surface states and underside included, so they aren't the material's own. Those points omit Γ, so they can overstate even the slab's gap, and serve only to compare states. Where a molecule has no bound empty level, its LUMO is a state of its box. The dipole is the whole cell's, and is positive where its positive end is on top. Lists of vibrations hold the other atoms still, and so can give a smaller imaginary one. Positions are those of the molecule and the atoms that hold it, with the vacuum along +z."}, "known_errors": ["This method's transition states missed our check against measurements: r²SCAN+rVV10 put 18 of 19, mostly of small molecules on silicon and metals, lower against the gas than experiments do, and was off by 0.38 eV on average (76% of their mean size, or 3.7 decades in a rate at 250 °C), and rev-vdW-DF2 by 0.30 eV (59%). A second check judged r²SCAN+rVV10's mean errors by pass marks that we fixed beforehand. Its measurements are mostly of small molecules, and its desorptions mostly of weakly bound ones, near 200 K. The 55 free-energy barriers to desorption from metals were 22% off, mostly too high, which passes, but is no better than guessing one value for all (rev-vdW-DF2 was 30% off, mostly too low, and misses). Without Au and Ag r²SCAN+rVV10's error is 32%, which would miss. The 31 on bare oxides and graphite were 18% off, which passes (rev-vdW-DF2 was 29% off, and misses). The 20 prefactors of desorption were 1.5 decades off, mostly too high, which only just passes, but is no better than guessing one value for all. The 16 free-energy barriers to a first reaction on metals were 26% off, mostly too low, which misses (rev-vdW-DF2 was 26% off, mostly too low, and misses). The 14 free-energy barriers to a layer's decomposition on metals were 51% off, mostly too high, which misses, and is no better than guessing one value for all (rev-vdW-DF2 was 50% off, and misses). The worst was four times too high, in a perfect layer that left its fragments no free site, and 3 more layers gave no value. The 10 chances that a precursor reacts at a collision were 4.2 decades off, too high in 8, which misses, and is no better than guessing one value for all (rev-vdW-DF2 was 4.0 decades off, too high in 8, and misses). About half of those references are our estimates from the dose that saturates a face, whereas the calculation is for its best site. The 12 chances that H₂ or CH₄ reacts at a collision with a metal were 1.6 decades off, too high in 12, which passes (rev-vdW-DF2 was 1.0 decades off, too high in 10, and passes). The 43 full layers' densities were 27% off, which misses. On metals the outcome was right for 42 of 43 molecules that react on heating, and 18 of 27 that leave whole, which misses. Another 5 of its slowest cases hadn't ended. No rate was checked for a precursor of Mo, Ru or Hf, on a native oxide, or for any precursor on a layer.", "In r²SCAN+rVV10, 39 bound states moved by 0.02 eV on average (1% of the binding), and by 0.2 eV at most. The tops of 34 fastest reactions moved by 0.11 eV (11% of the barrier): four were lower by 0.1 to 0.5 eV, and three were higher, the worst by 0.8 and 1.2 eV. Once a slower reaction's top fell by 0.5 eV, which made it the fastest. Both searches share their potentials and their rules for sites, so they can miss the same path.", "Outside the rates, energies are electronic ones, extrapolated to no smearing, with no zero-point, thermal or entropy terms and no spin–orbit coupling. They hold for this slab and coverage, and the slab's size wasn't varied for this case.", "The face is one ideal slab, without steps, defects or impurities other than any that its description names, and it carries one such molecule in each cell.", "These are calculated steps on ideal slabs, and no forecast of whether or where a film grows, even where the methods agree. A rule that we built on such steps called 22 of 50 published cases of selective deposition rightly (44%), where always saying “no selectivity” gets 25.", "Our H-terminated Si(100) is taken to keep all its H, but a dimer's loss of H₂ costs only 2.2 eV on average in r²SCAN+rVV10. So a hot face has some bare dimers, whose reactions are left out, and can outweigh those that are given."], "doubts": ["This is the flat monohydride, whereas a wafer that was last cleaned in HF is rougher and richer in H."], "binding": {"value": {"quantity": "adsorption energy, which is negative where it binds. With its sign turned it's the barrier to desorption, if none lies in the way of adsorption", "eV": {"r²SCAN+rVV10": -0.05, "HSE06-D3(BJ)": -0.07, "optB88-vdW": -0.07, "rev-vdW-DF2": -0.05}, "agreement": "The slab's 4 methods with dispersion agree on the sign, and span 0.02 eV, about a value near zero."}, "held_by": "no bond or hydrogen bond, going by distances", "shortest_distances_Å": {"its H to the face's Ru": 3.68}, "states": {"the surface alone": {"bonded_neighbours_Å": {"Ru80": "C85 2.15, C84 2.17, C83 2.20, C82 2.23, C81 2.24, Si54 2.37, Si53 2.40, Si45 2.46", "C84": "H89 1.08, C83 1.43, C85 1.44, Ru80 2.17"}, "loewdin_charges_e": {"Ru80": 0.48, "C84": -0.14, "mean of all atoms": 0.04}, "gap_eV": {"r²SCAN+rVV10": 0.73, "HSE06-D3(BJ)": 1.22}, "band_edges_from_the_vacuum_eV": {"r²SCAN+rVV10": {"highest_filled": -4.23, "lowest_empty": -3.5}, "HSE06-D3(BJ)": {"highest_filled": -4.41, "lowest_empty": -3.19}}, "dipole_e_Å": 0.48}, "the free molecule": {"bonded_neighbours_Å": {"H91": "H92 0.74", "H92": "H91 0.74"}, "loewdin_charges_e": {"H91": 0.04, "H92": 0.04, "mean of all atoms": 0.04}, "homo_lumo_gap_eV": {"r²SCAN+rVV10": 10.91, "HSE06-D3(BJ)": 11.49}}, "the bound molecule": {"bonded_neighbours_Å": {"Ru80": "C81 2.15, C85 2.18, C84 2.20, C83 2.23, C82 2.23, Si54 2.37, Si53 2.40, Si45 2.46", "C84": "H89 1.08, C85 1.42, C83 1.43, Ru80 2.20", "H91": "H92 0.74", "H92": "H91 0.74"}, "loewdin_charges_e": {"Ru80": 0.48, "C84": -0.18, "H91": 0.04, "H92": 0.03, "mean of all atoms": 0.04}, "gap_eV": {"r²SCAN+rVV10": 0.7, "HSE06-D3(BJ)": 1.19}, "dipole_e_Å": 0.48}}, "vibrations": {"method": "r²SCAN+rVV10, harmonic, with imaginary wavenumbers written as negative", "moving_atoms": "H2", "zero_point_energy_less_the_reactants_eV": 0.04, "wavenumbers_per_cm": [4396, 195, 152, 149, 96, 94]}, "positions_Å": "Ru80 9.27 7.00 16.13; C83 8.79 6.37 18.21; C84 9.87 7.32 18.23; C85 10.95 6.76 17.49; H89 9.86 8.28 18.72; H91 7.16 9.27 19.02; H92 7.28 9.21 18.29"}, "reactions": [{"sort": "transfer of its hydrogen to the fragment's C₅H₅", "equation": "Ru(C₅H₅)* + H₂ → RuH* + CpH", "reacting_bonds": {"where_the_path's_search_began": "at the grafted Ru, with the molecule's hydrogen going straight to the C₅H₅", "bonds_to_form": ["H92–C81", "Ru80–H91"], "bonds_to_break": ["H91–H92"], "bonds_free_to_break_or_stay": ["Ru80–C81", "Ru80–C82", "Ru80–C83", "Ru80–C84", "Ru80–C85"]}, "outcome": "Three saddles were found on the path.", "doubts": ["Some of these results are doubtful; see the notes after them."], "values": [{"quantity": "barrier, from the bound molecule to the highest saddle", "eV": {"r²SCAN+rVV10": 0.07, "HSE06-D3(BJ)": 0.06, "optB88-vdW": 0.12, "rev-vdW-DF2": 0.12}, "agreement": "The slab's 4 methods with dispersion span 0.06 eV, about a value near zero."}, {"quantity": "energy of the highest saddle, from the reactants apart", "eV": {"r²SCAN+rVV10": 0.02, "HSE06-D3(BJ)": 0.0, "optB88-vdW": 0.05, "rev-vdW-DF2": 0.07}, "agreement": "The slab's 4 methods with dispersion span 0.07 eV."}, {"quantity": "largest rise to a saddle on the path itself, between the two states that give it in r²SCAN+rVV10", "definition": "The energy of saddle 3 less that of intermediate 1. It's the path's largest rise from a minimum to a later saddle.", "eV": {"r²SCAN+rVV10": 0.79, "HSE06-D3(BJ)": 0.84, "optB88-vdW": 0.74, "rev-vdW-DF2": 0.7}, "agreement": "The slab's 4 methods with dispersion span 0.14 eV, or 18% of r²SCAN+rVV10's value."}, {"quantity": "reaction energy with all the products on the surface, from the reactants apart", "eV": {"r²SCAN+rVV10": -0.31, "HSE06-D3(BJ)": -0.29, "optB88-vdW": -0.21, "rev-vdW-DF2": -0.24}, "agreement": "The slab's 4 methods with dispersion agree on the sign, and span 0.10 eV, or 32% of r²SCAN+rVV10's value."}, {"quantity": "reaction energy with the by-product in the gas, from the reactants apart", "eV": {"r²SCAN+rVV10": 1.76, "HSE06-D3(BJ)": 1.62, "optB88-vdW": 1.75, "rev-vdW-DF2": 1.73}, "agreement": "The slab's 4 methods with dispersion agree on the sign, and span 0.14 eV, or 8% of r²SCAN+rVV10's value."}, {"quantity": "desorption energy of the by-product, which includes the surface's relaxation afterwards, with no barrier searched for", "eV": {"r²SCAN+rVV10": 2.07, "HSE06-D3(BJ)": 1.91, "optB88-vdW": 1.96, "rev-vdW-DF2": 1.97}, "agreement": "The slab's 4 methods with dispersion agree on the sign, and span 0.16 eV, or 8% of r²SCAN+rVV10's value."}], "states": [{"state": "the path's start", "is": "a minimum", "energy_eV": -0.05, "lengths_Å": {"H92–C81": 5.12, "Ru80–H91": 4.24, "H91–H92": 0.74, "Ru80–C81": 2.15, "Ru80–C82": 2.23, "Ru80–C83": 2.23, "Ru80–C84": 2.2, "Ru80–C85": 2.18}, "bonded_neighbours_Å": {"Ru80": "C81 2.15, C85 2.18, C84 2.20, C83 2.23, C82 2.23, Si54 2.37, Si53 2.40, Si45 2.46", "C81": "H86 1.08, C82 1.43, C85 1.43, Ru80 2.15", "C82": "H87 1.08, C83 1.42, C81 1.43, Ru80 2.23", "C83": "H88 1.08, C82 1.42, C84 1.43, Ru80 2.23", "C84": "H89 1.08, C85 1.42, C83 1.43, Ru80 2.20", "C85": "H90 1.08, C84 1.42, C81 1.43, Ru80 2.18", "H91": "H92 0.74", "H92": "H91 0.74"}, "loewdin_charges_e": {"Ru80": 0.48, "C81": -0.13, "C82": -0.15, "C83": -0.16, "C84": -0.18, "C85": -0.14, "H91": 0.04, "H92": 0.03, "mean of all atoms": 0.04}, "gap_eV": {"r²SCAN+rVV10": 0.7, "HSE06-D3(BJ)": 1.19}, "dipole_e_Å": 0.48}, {"state": "saddle 1", "is": "a saddle", "energy_eV": 0.02, "lengths_Å": {"H92–C81": 4.21, "Ru80–H91": 2.91, "H91–H92": 0.75, "Ru80–C81": 2.15, "Ru80–C82": 2.23, "Ru80–C83": 2.23, "Ru80–C84": 2.21, "Ru80–C85": 2.19}, "angles_deg": {"H91–H92–C81": 129, "Ru80–C81–H92": 25, "H92–H91–Ru80": 46, "C81–Ru80–H91": 137, "C82–Ru80–H91": 107, "C83–Ru80–H91": 74, "C84–Ru80–H91": 78, "C85–Ru80–H91": 114}, "imaginary_wavenumber_per_cm": 168, "bonded_neighbours_Å": {"Ru80": "C81 2.15, C85 2.19, C84 2.21, C82 2.23, C83 2.23, Si54 2.39, Si53 2.41, Si45 2.47", "C81": "H86 1.08, C82 1.43, C85 1.43, Ru80 2.15", "C82": "H87 1.08, C83 1.42, C81 1.43, Ru80 2.23", "C83": "H88 1.08, C82 1.42, C84 1.44, Ru80 2.23", "C84": "H89 1.08, C85 1.42, C83 1.44, Ru80 2.21", "C85": "H90 1.08, C84 1.42, C81 1.43, Ru80 2.19", "H91": "H92 0.75", "H92": "H91 0.75"}, "loewdin_charges_e": {"Ru80": 0.49, "C81": -0.13, "C82": -0.14, "C83": -0.16, "C84": -0.18, "C85": -0.14, "H91": 0.05, "H92": 0.0, "mean of all atoms": 0.04}, "gap_eV": {"r²SCAN+rVV10": 0.8, "HSE06-D3(BJ)": 1.34}, "dipole_e_Å": 0.53}, {"state": "intermediate 1", "is": "a minimum", "energy_eV": -1.01, "lengths_Å": {"H92–C81": 3.8, "Ru80–H91": 1.72, "H91–H92": 2.01, "Ru80–C81": 2.31, "Ru80–C82": 2.26, "Ru80–C83": 2.21, "Ru80–C84": 2.19, "Ru80–C85": 2.22}, "bonded_neighbours_Å": {"Ru80": "H92 1.60, H91 1.72, C84 2.19, C83 2.21, C85 2.22, C82 2.26, C81 2.31, Si54 2.43, Si45 2.47, Si53 2.59", "C81": "H86 1.07, C82 1.41, C85 1.42, Ru80 2.31", "C82": "H87 1.08, C81 1.41, C83 1.44, Ru80 2.26", "C83": "H88 1.08, C84 1.42, C82 1.44, Ru80 2.21", "C84": "H89 1.08, C83 1.42, C85 1.44, Ru80 2.19", "C85": "H90 1.08, C81 1.42, C84 1.44, Ru80 2.22", "H91": "Si53 1.65, Ru80 1.72", "H92": "Ru80 1.60"}, "loewdin_charges_e": {"Ru80": 0.49, "C81": -0.17, "C82": -0.15, "C83": -0.18, "C84": -0.16, "C85": -0.16, "H91": -0.02, "H92": -0.08, "mean of all atoms": 0.04}, "gap_eV": {"r²SCAN+rVV10": 1.54, "HSE06-D3(BJ)": 1.95}, "dipole_e_Å": 0.46, "other_bonds_since_the_reactants": "Si53–H91 and Ru80–H92 formed"}, {"state": "saddle 2", "is": "a saddle", "energy_eV": -0.32, "lengths_Å": {"H92–C81": 2.97, "Ru80–H91": 1.59, "H91–H92": 2.18, "Ru80–C81": 2.31, "Ru80–C82": 2.23, "Ru80–C83": 2.19, "Ru80–C84": 2.22, "Ru80–C85": 2.26}, "angles_deg": {"H91–H92–C81": 94, "Ru80–C81–H92": 33, "H92–H91–Ru80": 49, "C81–Ru80–H91": 153, "C82–Ru80–H91": 132, "C83–Ru80–H91": 96, "C84–Ru80–H91": 91, "C85–Ru80–H91": 121}, "imaginary_wavenumber_per_cm": 324, "bonded_neighbours_Å": {"Ru80": "H91 1.59, H92 1.64, C83 2.19, C84 2.22, C82 2.23, C85 2.26, C81 2.31, Si53 2.46, Si45 2.52, Si54 2.60", "C81": "H86 1.08, C82 1.42, C85 1.42, Ru80 2.31", "C82": "H87 1.08, C81 1.42, C83 1.44, Ru80 2.23", "C83": "H88 1.08, C84 1.42, C82 1.44, Ru80 2.19", "C84": "H89 1.08, C83 1.42, C85 1.43, Ru80 2.22", "C85": "H90 1.08, C81 1.42, C84 1.43, Ru80 2.26", "H91": "Ru80 1.59", "H92": "Ru80 1.64, Si54 1.67"}, "loewdin_charges_e": {"Ru80": 0.49, "C81": -0.19, "C82": -0.16, "C83": -0.17, "C84": -0.18, "C85": -0.13, "H91": -0.1, "H92": 0.0, "mean of all atoms": 0.04}, "gap_eV": {"r²SCAN+rVV10": 1.38, "HSE06-D3(BJ)": 1.77}, "dipole_e_Å": 0.5, "other_bonds_since_the_reactants": "Si54–H92 formed"}, {"state": "intermediate 2", "is": "a minimum", "energy_eV": -1.0, "lengths_Å": {"H92–C81": 2.83, "Ru80–H91": 1.59, "H91–H92": 2.73, "Ru80–C81": 2.31, "Ru80–C82": 2.29, "Ru80–C83": 2.22, "Ru80–C84": 2.21, "Ru80–C85": 2.25}, "other_bonds_since_the_reactants": "Si45–H92 and Ru80–H92 formed"}, {"state": "saddle 3", "is": "a saddle", "energy_eV": -0.22, "lengths_Å": {"H92–C81": 1.42, "Ru80–H91": 1.6, "H91–H92": 3.31, "Ru80–C81": 2.21, "Ru80–C82": 2.23, "Ru80–C83": 2.22, "Ru80–C84": 2.21, "Ru80–C85": 2.22}, "angles_deg": {"H91–H92–C81": 96, "Ru80–C81–H92": 53, "H92–H91–Ru80": 9, "C81–Ru80–H91": 157, "C82–Ru80–H91": 126, "C83–Ru80–H91": 95, "C84–Ru80–H91": 95, "C85–Ru80–H91": 127}, "imaginary_wavenumber_per_cm": 678, "bonded_neighbours_Å": {"Ru80": "H91 1.60, H92 1.75, C81 2.21, C84 2.21, C83 2.22, C85 2.22, C82 2.23, Si54 2.43, Si53 2.47, Si45 2.49", "C81": "H86 1.08, C85 1.46, C82 1.46, Ru80 2.21", "C82": "H87 1.08, C83 1.41, C81 1.46, Ru80 2.23", "C83": "H88 1.08, C82 1.41, C84 1.44, Ru80 2.22", "C84": "H89 1.08, C85 1.41, C83 1.44, Ru80 2.21", "C85": "H90 1.08, C84 1.41, C81 1.46, Ru80 2.22", "H91": "Ru80 1.60", "H92": "Ru80 1.75"}, "loewdin_charges_e": {"Ru80": 0.44, "C81": -0.16, "C82": -0.15, "C83": -0.16, "C84": -0.15, "C85": -0.15, "H91": -0.07, "H92": 0.09, "mean of all atoms": 0.04}, "gap_eV": {"r²SCAN+rVV10": 1.49, "HSE06-D3(BJ)": 1.88}, "dipole_e_Å": 0.63}, {"state": "the path's end", "is": "a minimum", "energy_eV": -0.31, "lengths_Å": {"H92–C81": 1.13, "Ru80–H91": 1.55, "H91–H92": 3.95, "Ru80–C81": 2.43, "Ru80–C82": 2.26, "Ru80–C83": 2.22, "Ru80–C84": 2.21, "Ru80–C85": 2.25}, "bonded_neighbours_Å": {"Ru80": "H91 1.55, C84 2.21, C83 2.22, C85 2.25, C82 2.26, C81 2.43, Si54 2.41, Si53 2.44, Si45 2.47", "C81": "H86 1.10, H92 1.13, C82 1.50, C85 1.50, Ru80 2.43", "C82": "H87 1.08, C83 1.40, C81 1.50, Ru80 2.26", "C83": "H88 1.08, C82 1.40, C84 1.44, Ru80 2.22", "C84": "H89 1.08, C85 1.40, C83 1.44, Ru80 2.21", "C85": "H90 1.08, C84 1.40, C81 1.50, Ru80 2.25", "H91": "Ru80 1.55", "H92": "C81 1.13"}, "loewdin_charges_e": {"Ru80": 0.4, "C81": -0.27, "C82": -0.15, "C83": -0.14, "C84": -0.14, "C85": -0.16, "H91": 0.0, "H92": 0.17, "mean of all atoms": 0.04}, "gap_eV": {"r²SCAN+rVV10": 1.14, "HSE06-D3(BJ)": 1.59}, "dipole_e_Å": 0.64}, {"state": "the surface after the step", "is": "a minimum", "lengths_Å": {"Ru80–H91": 1.55}, "bonded_neighbours_Å": {"Ru80": "H91 1.55, H77 1.77, Si54 2.20, Si45 2.36, Si53 2.42", "H91": "Ru80 1.55"}, "loewdin_charges_e": {"Ru80": 0.17, "H91": 0.0, "mean of all atoms": 0.04}, "gap_eV": {"r²SCAN+rVV10": 0.93, "HSE06-D3(BJ)": 1.42}, "band_edges_from_the_vacuum_eV": {"r²SCAN+rVV10": {"highest_filled": -4.9, "lowest_empty": -3.96}, "HSE06-D3(BJ)": {"highest_filled": -5.1, "lowest_empty": -3.68}}, "dipole_e_Å": 0.12, "other_bonds_since_the_reactants": "H77–Ru80 formed"}, {"state": "the leaving gas", "is": "a molecule of C₅H₆", "lengths_Å": {"H92–C81": 1.1}, "bonded_neighbours_Å": {"C81": "H86 1.10, H92 1.10, C85 1.50, C82 1.50", "C82": "H87 1.08, C83 1.35, C81 1.50", "C83": "H88 1.08, C82 1.35, C84 1.46", "C84": "H89 1.08, C85 1.35, C83 1.46", "C85": "H90 1.08, C84 1.35, C81 1.50", "H92": "C81 1.10"}, "loewdin_charges_e": {"C81": -0.28, "C82": -0.14, "C83": -0.14, "C84": -0.14, "C85": -0.14, "H92": 0.23, "mean of all atoms": 0.04}, "homo_lumo_gap_eV": {"r²SCAN+rVV10": 4.15, "HSE06-D3(BJ)": 5.0}}], "vibrations_at_its_top": {"method": "r²SCAN+rVV10, harmonic, with imaginary wavenumbers written as negative", "moving_atoms": "C5H7", "zero_point_energy_less_the_reactants_eV": 0.07, "wavenumbers_per_cm": [4219, 3243, 3235, 3232, 3222, 3218, 1442, 1428, 1371, 1369, 1272, 1122, 1068, 1064, 1019, 1002, 925, 915, 867, 841, 834, 829, 823, 589, 585, 387, 372, 353, 324, 281, 276, 199, 99, 94, 58, -182]}, "positions_Å": {"saddle 1": "Ru80 9.32 6.95 16.19; C81 10.73 5.44 16.78; C82 9.48 5.08 17.38; C83 9.10 6.13 18.25; C84 10.14 7.13 18.24; C85 11.15 6.69 17.35; H86 11.30 4.84 16.09; H87 8.92 4.18 17.18; H88 8.18 6.18 18.82; H89 10.14 8.04 18.81; H90 12.09 7.19 17.14; H91 7.31 8.61 17.49; H92 8.06 8.62 17.46", "the surface after the step": "Si45 9.33 6.71 13.62; Si53 7.65 5.92 14.99; Si54 10.27 8.76 15.00; H77 10.79 8.10 16.53; Ru80 9.65 6.87 15.95; H91 8.49 7.82 16.34"}, "notes_on_the_results": {"doubts": ["By saddle 2, Si54–H92 formed too. The energies include that."]}}], "rates": {"about": "Rates are by transition-state theory, from each named method's energies on r²SCAN+rVV10's structures, with a value for each temperature. The spread is the range of the methods' logarithms. rev-vdW-DF2 and optB88-vdW are close kin, so their agreement shows little. Gases are ideal, with their translation, rigid rotation, symmetry number and spin. Calculated vibrations are r²SCAN+rVV10's harmonic ones, of the whole molecule and of the surface's light atoms that it engages. A small imaginary one counts as real, and any under 50 cm⁻¹ is raised to that. Every site is taken to cover 0.2 nm², to match the calculated one, to ignore its neighbours and to trap each molecule that strikes it while it's empty. Desorption follows from that by detailed balance. “At once” marks a constant over kT/h, about 10¹³ s⁻¹, where this theory fails and no spread is given. A reaction's rate is how fast an unreacted site is converted for good, if that were its only reaction. A product can fall back until its by-product leaves, or until a further step uses it up, which is assumed to take a second. Only the time that a site spends unreacted is counted, unless a reaction's note says otherwise, so a rate can exceed that step's. The rate includes the wait for a molecule, so it can't exceed the collisions, and methods that all reach that limit may still differ on the barrier. Tunnelling, other conformers and a weakly bound molecule's free gliding are left out, so the spread isn't the whole error. These are single steps on an ideal face, and not rates of growth.", "celsius": [150, 250, 350, 450], "gas_pressure_Pa": 10, "log10_collisions_with_a_site_per_second": [5.3, 5.2, 5.2, 5.1], "the_whole_molecule": {"vibrations": "calculated", "entropy_of_adsorption_J_per_mol_K_at_250_C_and_1_bar": -63, "desorption": {"log10_prefactor_per_second_at_250_C": 12.3, "log10_rate_constant_per_second": {"r²SCAN+rVV10": [12.8, 12.7, 12.6, 12.5], "rev-vdW-DF2": [12.7, 12.6, 12.6, 12.5], "optB88-vdW": [12.5, 12.5, 12.4, 12.4], "HSE06-D3(BJ)": [12.5, 12.5, 12.4, 12.4], "spread": [0.3, 0.2, 0.2, 0.1]}}, "log10_share_of_sites_taken_if_it_did_not_react": {"r²SCAN+rVV10": [-7.5, -7.5, -7.5, -7.4], "rev-vdW-DF2": [-7.4, -7.4, -7.4, -7.4], "optB88-vdW": [-7.2, -7.3, -7.3, -7.2], "HSE06-D3(BJ)": [-7.3, -7.3, -7.3, -7.2], "spread": [0.3, 0.2, 0.2, 0.2]}}, "reactions": [{"equation": "Ru(C₅H₅)* + H₂ → RuH* + CpH", "note": "By r²SCAN+rVV10 at 150 °C its product mostly falls back, so its rate rests on the assumed further step, and would be higher if that is quicker.", "vibrations": "calculated", "over_its_transition_state_from_the_bound_molecule": {"log10_prefactor_per_second_at_250_C": 11.0, "arrhenius_activation_energy_eV_at_250_C": {"r²SCAN+rVV10": 0.07, "rev-vdW-DF2": 0.12, "optB88-vdW": 0.12, "HSE06-D3(BJ)": 0.06}, "log10_rate_constant_per_second": {"r²SCAN+rVV10": [10.2, 10.4, 10.5, 10.5], "rev-vdW-DF2": [9.6, 9.9, 10.1, 10.2], "optB88-vdW": [9.6, 9.9, 10.0, 10.2], "HSE06-D3(BJ)": [10.3, 10.4, 10.5, 10.6], "spread": [0.7, 0.5, 0.5, 0.4]}}, "log10_reverse_rate_constant_per_second": {"r²SCAN+rVV10": [11.0, 11.6, 12.1, 12.4], "rev-vdW-DF2": [11.3, 11.9, 12.3, 12.6], "optB88-vdW": [11.9, 12.3, 12.7, 12.9], "HSE06-D3(BJ)": [11.6, 12.1, 12.5, 12.8], "spread": [0.9, 0.7, 0.6, 0.5]}, "desorption_of_its_by_product": {"log10_prefactor_per_second_at_250_C": 17.8, "arrhenius_activation_energy_eV_at_250_C": {"r²SCAN+rVV10": 1.95, "rev-vdW-DF2": 1.85, "optB88-vdW": 1.83, "HSE06-D3(BJ)": 1.79}, "log10_rate_constant_per_second": {"r²SCAN+rVV10": [-5.5, -1.0, 2.0, 4.2], "rev-vdW-DF2": [-4.2, 0.0, 2.8, 4.9], "optB88-vdW": [-4.1, 0.1, 2.9, 5.0], "HSE06-D3(BJ)": [-3.5, 0.6, 3.3, 5.3], "spread": [2.0, 1.6, 1.3, 1.1]}}, "log10_rate_of_first_reaching_its_product_per_site_per_second": {"r²SCAN+rVV10": [2.7, 2.9, 3.0, 3.1], "rev-vdW-DF2": [2.2, 2.5, 2.7, 2.8], "optB88-vdW": [2.4, 2.6, 2.8, 2.9], "HSE06-D3(BJ)": [3.0, 3.1, 3.2, 3.3], "spread": [0.8, 0.6, 0.5, 0.5]}, "log10_rate_per_site_per_second": {"r²SCAN+rVV10": [-8.6, -8.7, -7.0, -5.1], "rev-vdW-DF2": [-9.1, -9.1, -6.8, -4.9], "optB88-vdW": [-9.5, -9.4, -6.9, -5.0], "HSE06-D3(BJ)": [-9.8, -8.3, -5.9, -4.1], "spread": [1.2, 1.1, 1.1, 1.0]}}]}, "notes_on_the_results": {"doubts": ["The fragment is taken as given. By r²SCAN+rVV10 at 250 °C and 10 Pa it forms at 10^-12.1 s⁻¹ for each site."]}, "run_times": ["r²SCAN+rVV10 relaxation, with the learned potential PET-MAD choosing the steps, 5 runs (81 to 92 atoms): 75 to 243 s each on 16 vCPUs (AMD EPYC, Intel Xeon).", "r²SCAN+rVV10 single point, with a search for lower electronic states, 12 runs (81 to 92 atoms): 80 to 287 s each on 16 vCPUs (AMD EPYC, Intel Xeon).", "r²SCAN+rVV10 relaxation of a molecule in the DFT code, with the learned potential PET-MAD choosing the steps, 2 runs (2 to 11 atoms): 15 to 30 s each on 8 vCPUs (AMD EPYC, Intel Xeon).", "r²SCAN+rVV10 single point of a molecule in the DFT code, with a search for lower electronic states, 2 runs (2 to 11 atoms): 15 to 47 s each on 8 vCPUs (AMD EPYC, Intel Xeon).", "search for the step's paths with the learned potential PET-MAD and D3(BJ) (92 atoms): 4,362 s on 16 vCPUs (AMD EPYC).", "first guesses at the step's saddles with the learned potential PET-MAD and D3(BJ) (92 atoms): 272 s on 16 vCPUs (AMD EPYC).", "searches for saddles and their ends with a learned potential, and not DFT, 3 runs (92 atoms): 13 to 285 s each on one shared H100.", "turning groups about their bonds, with no energies: 1 s on 4 vCPUs (AMD EPYC).", "checks of the proposed structures with the learned potential PET-MAD and D3(BJ) (92 atoms): 141 s on 8 vCPUs (AMD EPYC).", "r²SCAN+rVV10 search for saddles and their ends in the DFT code, with the learned potential PET-MAD choosing the steps (92 atoms): 946 s on 32 vCPUs (Intel Xeon).", "r²SCAN+rVV10 search for saddles and their ends in the DFT code, with the learned potential PET-MAD choosing the steps, 2 runs (92 atoms): 819 to 3,969 s each on 16 vCPUs (AMD EPYC, Intel Xeon).", "anneals by molecular dynamics, and relaxations with a learned potential, and not DFT (81 atoms): 9 s on one shared H100.", "rev-vdW-DF2 single point of a molecule in the DFT code, with a search for lower electronic states, 2 runs (2 to 11 atoms): 9 to 16 s each on 8 vCPUs (AMD EPYC).", "optB88-vdW single point of a molecule in the DFT code, with a search for lower electronic states, 2 runs (2 to 11 atoms): 10 to 15 s each on 8 vCPUs (AMD EPYC).", "HSE06-D3(BJ) single point of a molecule in the DFT code, with a search for lower electronic states, 2 runs (2 to 11 atoms): 16 to 19 s each on 8 vCPUs (AMD EPYC, Intel Xeon).", "rev-vdW-DF2 single point, with a search for lower electronic states (90 atoms): 117 s on 16 vCPUs (AMD EPYC).", "optB88-vdW single point, with a search for lower electronic states (90 atoms): 110 s on 16 vCPUs (Intel Xeon).", "HSE06-D3(BJ) single point, with a search for lower electronic states (90 atoms): 259 s on 16 vCPUs (AMD EPYC).", "rev-vdW-DF2 single points on 7 structures in the DFT code, with a search for lower electronic states (92 atoms): 430 s on 16 vCPUs (AMD EPYC).", "optB88-vdW single points on 7 structures in the DFT code, with a search for lower electronic states (92 atoms): 547 s on 16 vCPUs (Intel Xeon).", "HSE06-D3(BJ) single points on 7 structures in the DFT code, with a search for lower electronic states (92 atoms): 1,759 s on 16 vCPUs (AMD EPYC).", "r²SCAN+rVV10 force constants by finite differences in the DFT code, 6 runs (81 to 92 atoms): 96 to 1,073 s each on 16 vCPUs (AMD EPYC, Intel Xeon).", "r²SCAN+rVV10 force constants by finite differences in the DFT code, 2 runs (2 to 11 atoms): 29 to 200 s each on 8 vCPUs (AMD EPYC)."]}